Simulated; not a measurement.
{"formula": "LuAg3Cl6", "space_group": "R-3", "property": "refractive index and optical absorption", "method": {"name": "r²SCAN+rVV10 by independent particles, moved to HSE06's gap, without excitons, local fields, phonons or spin–orbit coupling", "program": "dft", "known_error": "In our tests on 54 crystals with direct gaps over 1.2 eV, it missed the refractive index measured below the gap by 3% on average, while Abbe numbers were about a quarter too high, and absorption near the edge was often only half the measured."}, "notes": ["The onsets rest on HSE06's gap, which is too narrow in such halides, and leave out excitons, which lower a real edge and so take back part of that error. In our tests on five, that gap lay from 1.5 eV under the measured edge of absorption to 0.3 above it.", "The remaining notes are on the crystal's structure and ground state.", "r²SCAN+rVV10 puts Cu's and Ag's filled d levels too high, so such a compound's gap is typically 1 to 2 eV too narrow, and can close."], "structure": {"cell": {"a": 6.798, "c": 18.02}, "sites": [["Ag", "3a", 0, 0, 0], ["Ag", "6c", 0, 0, 0.3014], ["Lu", "3b", 0, 0, 0.5], ["Cl", "18f", 0.019, 0.3181, 0.5831]], "relaxed_in": "r²SCAN+rVV10", "starting_structure": "a calculated one from the Alexandria database"}, "values": {"refractive_index_at_long_wavelengths": 1.9, "electronic_permittivity": 3.63, "refractive_index_at_589_nm": 1.94, "refractive_index_at_589_nm_by_polarisation": {"across c": 1.95, "along c": 1.93}, "birefringence_at_long_wavelengths": 0.017, "birefringence_at_589_nm": 0.019, "abbe_number": 34, "onset_of_direct_absorption_at_1_per_μm_eV": 4.79, "onset_above_band_gap_eV": 0.44, "onset_of_direct_absorption_at_10_per_μm_eV": 5.46, "direct_absorption_at_589_nm_per_μm": 0, "efficiency_of_an_ideal_solar_cell_0.5_μm_thick_by_direct_absorption_percent": 0.0}, "ground_state": {"method": "r²SCAN+rVV10", "program": "dft", "energy_above_hull_meV_per_atom": 18, "magnetic_order": "none"}, "notes_on_the_results": {"notes": ["Every transition is moved up by 1.03 eV, which makes the least direct gap 4.50 eV, as in HSE06. The band gap in HSE06 is 4.35 eV, and without phonons nothing is absorbed between the two.", "The transition across r²SCAN+rVV10's least direct gap, at Γ, is forbidden or nearly so: its Kane energy 2|p|²/m is under 0.01 eV. The first transition at that point whose mean Kane energy is 1 eV or more lies 0.86 eV higher.", "Some polarisation reaches 1 per μm at 4.75 eV, and at 5.00 eV all of them do, a spread of 0.25 eV. By axis, it is first reached at 4.75 eV across c and 5.00 eV along c.", "Up to 11 eV, the mean ε₂, smoothed by 0.1 eV, has peaks of 3.3 at 6.3 eV and 5.2 at 8.2 eV."]}, "run_times": {"this_property": ["HSE06 single point with band energies (10 atoms, 25 k-points, bands at 4 k-points): 9 s on 16 vCPUs (AMD EPYC).", "r²SCAN+rVV10 single point with independent-particle optics (10 atoms, 4×4×4 k-mesh, 112 bands, k·p interpolation between the k-points): 23 s on 4 vCPUs (AMD EPYC).", "r²SCAN+rVV10 single point with independent-particle optics (10 atoms, 4×4×4 k-mesh, 1 k-point for the optics, 26 empty bands): 14 s on 4 vCPUs (AMD EPYC).", "Together these used 4.9 vCPU-minutes."]}}